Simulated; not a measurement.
{"material": "amorphous Si₈₄Al₁₆ oxynitride with 60% N", "family": "silicate glasses and oxynitrides", "design": {"base": "Si", "second": "Al", "second_percent": 16, "third": null, "third_percent": 0, "fourth": null, "fourth_percent": 0, "nitrogen": 60}, "nominal_atomic_percent": {"Al": 6.46, "N": 35.78, "O": 23.85, "Si": 33.91}, "method": "One cell of this glass, which learned potentials quenched from the melt and DFT then relaxed. One cell's values scatter about the glass's. Springs kept the hot anions from pairing. So fast a quench leaves more disorder than a real glass has, and the composition may really crystallise or unmix. VASP then calculated the cells in r²SCAN+rVV10 at one k-point, without spin. A cell counts as relaxed if no force is over 0.15 eV/Å. A learned potential proposes how the ions follow a strain or a field, and directions in which it slides are pinned. That can leave one cell's modulus a fifth too high. The moduli are Voigt's averages, an upper bound. Neighbours are counted within 1.32 times the cation's usual distance to its three nearest anions, and their means are over the cations. The mean bond length averages each kind of bond's median. The formation energy is from the elements' crystals and molecules, whose runs had their own cutoff and k-meshes, with no correction. The electrons' responses are plain r²SCAN's. The spectrum is of independent electrons on a finer mesh, with the empty bands raised by HSE06's shift. Tauc's line is fitted where α is 30,000 to 200,000 per cm, and no gap is given where it ends well below the cells' lowest transitions. The index is at 633 nm, from ε∞ in a finite field, with that spectrum's dispersion.", "check_against_measurements": {"summary": "Against measurements on dense films and bulk glasses of oxides and oxynitrides, this method's mean error, and its root-mean-square error in a change, were: density 1% low and 5% (45 cases); Young's modulus 18% low and 21% (29 cases); index 1% high and 3% (34 cases); dielectric constant κ 3% low and 37% (76 cases); Tauc gap 13% low and 23% (31 cases, and 1 with no value). Over amorphous materials of all sorts, they were 1% high and 2% for 50 bond lengths, and 1% high and 13% for 53 coordination numbers. No formation energy or thermal conductivity was compared.", "properties": {"density": {"bar": "met", "least_change_taken_as_resolved": "12%"}, "Young's modulus": {"bar": "missed, with an error in a change of 21% (23% among films), against a bar of 11% and 64% for predicting no change", "least_change_taken_as_resolved": "26%"}, "refractive index": {"bar": "missed, with an error in a change of 4.1% among films, against a bar of 3.5% and 19% for predicting no change", "least_change_taken_as_resolved": "7%"}, "dielectric constant κ": {"bar": "missed, with an error in a change of 37% (45% among films), against a bar of 15% and 90% for predicting no change", "least_change_taken_as_resolved": "45%"}, "Tauc gap": {"bar": "missed, with an error in a change of 23%, against a bar of 9% and 39% for predicting no change", "least_change_taken_as_resolved": "26%"}, "mean bond length": {"bar": "missed, with an error in a change of 2.7% among films, against a bar of 2% and 22% for predicting no change", "least_change_taken_as_resolved": "4%"}, "mean coordination number": {"bar": "missed, with an error in a change of 13% (15% among films), against a bar of 10% and 69% for predicting no change", "least_change_taken_as_resolved": "17%"}}}, "atoms_in_the_cell": {"Al": 6, "N": 36, "O": 23, "Si": 34}, "density_g_per_cm3": 3.016, "youngs_modulus_gpa": 203.381, "mean_coordination": 4.1, "mean_bond_length_angstrom": 1.732, "formation_energy_ev_per_atom": -1.75, "static_dielectric_constant": 8.143, "refractive_index": 1.887, "tauc_gap_ev": 4.863, "bulk_modulus_gpa": 139.138, "shear_modulus_gpa": 80.939, "electronic_dielectric_constant": 3.478, "hse06_gap_between_levels_at_gamma_ev": 3.992, "failures": [], "structure_from_the_learned_potential": {"cubic_cell_side_angstrom": 10.329, "positions_angstrom": {"Al": [[4.441, 5.737, 5.143], [0.898, 8.169, 7.62], [7.383, 6.659, 4.225], [0.728, 5.45, 3.224], [1.418, 3.126, 9.23], [0.09, 2.692, 6.843]], "N": [[1.089, 8.837, 5.549], [7.39, 6.125, 6.483], [8.459, 0.225, 9.381], [10.144, 1.154, 5.665], [2.77, 8.233, 8.006], [5.073, 4.652, 3.804], [3.71, 5.725, 9.387], [7.81, 4.433, 4.416], [6.337, 2.351, 2.812], [7.026, 8.405, 0.146], [9.752, 4.471, 7.004], [6.003, 2.408, 8.645], [4.46, 9.3, 5.774], [5.356, 3.821, 0.48], [5.776, 9.985, 8.796], [4.705, 5.059, 6.84], [3.563, 2.936, 2.229], [0.821, 7.077, 9.239], [5.368, 7.497, 8.042], [0.303, 1.996, 8.494], [5.178, 0.878, 1.24], [1.468, 8.081, 1.29], [4.161, 8.606, 0.498], [0.85, 7.131, 3.803], [3.576, 5.897, 1.713], [3.437, 8.215, 3.373], [0.368, 4.54, 9.673], [1.377, 2.09, 3.622], [9.823, 4.517, 2.099], [0.254, 9.783, 7.876], [8.682, 7.874, 4.895], [8.97, 6.363, 0.353], [1.957, 5.598, 7.605], [0.093, 9.9, 3.2], [2.366, 4.782, 3.929], [2.564, 0.254, 1.863]], "O": [[0.03, 4.207, 4.458], [7.512, 6.915, 2.541], [3.289, 7.05, 5.679], [5.921, 2.556, 5.391], [7.273, 0.804, 6.867], [2.38, 0.589, 6.538], [7.835, 8.672, 7.456], [9.884, 6.992, 7.201], [7.578, 3.348, 6.963], [3.768, 1.105, 4.303], [4.659, 1.347, 7.02], [5.67, 7.218, 4.603], [0.543, 0.374, 0.302], [7.771, 0.163, 1.792], [1.72, 3.164, 6.176], [9.055, 2.114, 3.415], [6.622, 5.08, 8.786], [5.981, 6.289, 0.55], [8.079, 3.701, 0.051], [9.499, 8.788, 0.849], [5.894, 9.729, 3.46], [3.034, 3.274, 8.596], [3.549, 0.817, 9.597]], "Si": [[2.216, 7.815, 4.585], [0.037, 7.454, 0.362], [9.123, 3.731, 3.427], [4.638, 5.401, 0.427], [4.08, 8.118, 6.992], [9.387, 4.671, 0.42], [8.469, 7.52, 6.55], [7.394, 10.098, 8.098], [0.301, 5.481, 8.114], [3.641, 4.559, 2.865], [3.808, 10.327, 0.699], [0.981, 9.771, 1.624], [3.163, 7.658, 1.695], [6.625, 3.674, 9.617], [10.178, 8.46, 4.276], [6.425, 2.206, 6.913], [0.86, 0.051, 6.421], [2.828, 1.541, 2.98], [8.137, 9.651, 0.451], [4.879, 1.107, 8.69], [1.546, 3.468, 4.647], [5.528, 8.472, 9.598], [4.92, 8.669, 4.211], [5.99, 5.948, 7.588], [5.104, 2.571, 1.586], [8.26, 4.602, 6.258], [2.477, 6.764, 8.835], [7.423, 6.94, 0.953], [10.282, 1.148, 3.971], [6.373, 0.622, 2.461], [3.803, 0.562, 5.836], [3.39, 4.71, 7.946], [6.264, 3.474, 4.115], [10.173, 0.53, 9.115]]}}, "structure_relaxed_by_dft": {"cubic_cell_side_angstrom": 10.308, "positions_angstrom": {"Al": [[4.44, 5.725, 5.135], [0.896, 8.146, 7.589], [7.367, 6.632, 4.227], [0.713, 5.442, 3.216], [1.442, 3.094, 9.248], [0.096, 2.691, 6.826]], "N": [[1.082, 8.814, 5.555], [7.374, 6.114, 6.46], [8.435, 0.245, 9.358], [10.126, 1.158, 5.664], [2.761, 8.21, 7.985], [5.051, 4.639, 3.794], [3.708, 5.701, 9.355], [7.781, 4.434, 4.407], [6.325, 2.35, 2.8], [7.022, 8.407, 0.164], [9.734, 4.464, 7.005], [5.998, 2.398, 8.629], [4.445, 9.287, 5.757], [5.359, 3.828, 0.484], [5.758, 9.955, 8.772], [4.706, 5.028, 6.823], [3.544, 2.932, 2.205], [0.817, 7.032, 9.213], [5.361, 7.473, 8.031], [0.325, 1.992, 8.465], [5.167, 0.874, 1.233], [1.465, 8.071, 1.275], [4.153, 8.587, 0.496], [0.846, 7.124, 3.79], [3.573, 5.89, 1.703], [3.429, 8.2, 3.367], [0.386, 4.511, 9.675], [1.359, 2.1, 3.605], [9.791, 4.512, 2.098], [0.254, 9.755, 7.884], [8.655, 7.868, 4.882], [8.951, 6.354, 0.336], [1.958, 5.564, 7.588], [0.091, 9.888, 3.203], [2.351, 4.783, 3.912], [2.549, 0.252, 1.857]], "O": [[0.015, 4.203, 4.456], [7.486, 6.853, 2.537], [3.286, 7.031, 5.665], [5.902, 2.547, 5.373], [7.255, 0.787, 6.834], [2.379, 0.589, 6.539], [7.823, 8.645, 7.457], [9.864, 6.976, 7.186], [7.57, 3.326, 6.934], [3.748, 1.109, 4.288], [4.654, 1.356, 7.005], [5.656, 7.199, 4.599], [0.528, 0.415, 0.318], [7.775, 0.178, 1.799], [1.723, 3.171, 6.164], [9.019, 2.111, 3.422], [6.629, 5.062, 8.763], [5.958, 6.317, 0.508], [8.072, 3.686, 0.056], [9.498, 8.787, 0.843], [5.894, 9.705, 3.449], [3.054, 3.242, 8.597], [3.528, 0.802, 9.572]], "Si": [[2.211, 7.799, 4.579], [0.045, 7.439, 0.355], [9.085, 3.728, 3.42], [4.63, 5.398, 0.417], [4.08, 8.111, 6.988], [9.378, 4.66, 0.421], [8.451, 7.506, 6.534], [7.371, 10.074, 8.08], [0.306, 5.47, 8.112], [3.625, 4.552, 2.848], [3.795, 10.3, 0.698], [0.958, 9.756, 1.619], [3.157, 7.646, 1.691], [6.62, 3.664, 9.6], [10.152, 8.449, 4.27], [6.405, 2.192, 6.894], [0.854, 0.056, 6.433], [2.809, 1.544, 2.965], [8.13, 9.654, 0.451], [4.865, 1.101, 8.679], [1.539, 3.474, 4.634], [5.523, 8.44, 9.591], [4.91, 8.653, 4.202], [5.981, 5.928, 7.571], [5.089, 2.569, 1.577], [8.248, 4.592, 6.251], [2.477, 6.74, 8.805], [7.411, 6.93, 0.95], [10.253, 1.151, 3.969], [6.366, 0.627, 2.454], [3.794, 0.568, 5.822], [3.387, 4.677, 7.92], [6.241, 3.468, 4.1], [10.148, 0.543, 9.098]]}}, "run_times": ["melt and quench on the learned potential PET-MAD-S 1.6 (with VASP's single points, to correct its pressure), 6 runs (97 to 104 atoms): 4,328 to 9,975 s each on 4 vCPUs (AMD EPYC, Intel Xeon).", "r²SCAN+rVV10 relaxation in VASP, 6 runs (97 to 104 atoms): 237 to 324 s each on 16 vCPUs (AMD EPYC, Intel Xeon).", "r²SCAN response to a field in VASP, 4 runs (99 to 104 atoms): 516 to 1,308 s each on 16 vCPUs (AMD EPYC, Intel Xeon).", "r²SCAN+rVV10 force constants in VASP, 4 runs (99 to 104 atoms): 368 to 722 s each on 16 vCPUs (AMD EPYC).", "r²SCAN+rVV10 elastic constants in VASP, 6 runs (97 to 104 atoms): 475 to 912 s each on 16 vCPUs (AMD EPYC, Intel Xeon).", "HSE06 levels in VASP, 4 runs (99 to 104 atoms): 88 to 159 s each on 16 vCPUs (AMD EPYC, Intel Xeon).", "r²SCAN optical spectrum in VASP, 4 runs (99 to 104 atoms): 246 to 602 s each on 16 vCPUs (AMD EPYC, Intel Xeon)."]}